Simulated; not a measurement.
{"formula": "CrVSe4", "space_group": "P2/m", "property": "Bader charges", "method": {"name": "r²SCAN+rVV10, with Bader's analysis of the density", "program": "our DFT code", "known_error": "In our tests on over 100 crystals, our DFT code's and VASP's mean charges of an element differed by 0.01 e in the median, and by about 0.3 e at most, in perchlorates, where our DFT code's match a calculation with all the electrons."}, "notes": ["A Bader charge is not an oxidation state: in a salt it's usually smaller, and in an alloy it also counts how the atoms share the space.", "Our own script averages the atoms' charges, and gives any maximum of the density on a bond between two like atoms of a non-metal or metalloid to those atoms.", "Electrons between the atoms, as in an electride, count as an atom's unless the density has a maximum there.", "The remaining notes are on the crystal's structure and ground state.", "r²SCAN+rVV10 can give a metal moments that are too large, or that the real one lacks, and can choose the wrong order."], "caution": "The crystal's structure or ground state is in some doubt; see the notes after the results.", "structure": {"cell": {"a": 5.874, "b": 3.364, "c": 6.626, "beta": 106.9}, "sites": [["Cr", "1a", 0, 0, 0], ["V", "1e", 0.5, 0.5, 0], ["Se", "2m", 0.2515, 0, 0.7567], ["Se", "2n", 0.2486, 0.5, 0.2435]], "relaxed_in": "r²SCAN+rVV10", "starting_structure": "a calculated one from the Alexandria database"}, "values": {"mean_charges_e": {"Cr": 1.19, "V": 1.42, "Se": -0.65}, "mean_basin_volumes_Å3": {"Cr": 9.9, "V": 9.6, "Se": 26.4}}, "ground_state": {"method": "r²SCAN+rVV10", "program": "our DFT code", "energy_above_hull_meV_per_atom": 46, "magnetic_order": "antiferromagnetic"}, "notes_on_the_results": {"notes": ["The remaining notes are on the crystal's structure and ground state.", "In its magnetic order, a distortion strains the crystal by up to 0.6%, which is averaged out in the structure that is given.", "The ground state's bands, in r²SCAN+rVV10, touch or overlap only slightly, and that functional can close a real gap."]}, "run_times": {"this_property": ["Our DFT code, r²SCAN+rVV10 single point with Bader charges (12 atoms, 384 k-points, spin-polarised): 63 s on 16 vCPUs (AMD EPYC)."]}}